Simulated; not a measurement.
{"formula": "MnNiSb4", "space_group": "P2/m", "property": "magnetic ordering temperature, exchange couplings and magnons", "method": {"name": "r²SCAN linear response, with a classical Monte Carlo", "program": "The DFT code and UppASD 6.0.2"}, "notes": ["These values belong to the calculated collinear order, which may well not be the real one, and another order would have others.", "The spins are turned slightly, with all the electrons free to relax, and the energy is mapped on E = −Σ J e·e over pairs of unit vectors, so a positive J favours parallel spins.", "The Curie–Weiss temperature is much rougher than an ordering temperature, and can have the wrong sign where couplings compete.", "A coupling's neighbours are the number of such pairs that an atom of its first site has, on average.", "An element's sites are numbered as they come in the structure.", "The values leave out spin–orbit coupling.", "The remaining notes are on the crystal's structure and ground state.", "r²SCAN can give a metal moments that are too large, or that the real one lacks, and can choose the wrong order."], "caution": "Some of these results are doubtful; see the notes after them.", "structure": {"cell": {"a": 5.452, "b": 3.818, "c": 6.527, "beta": 90.18}, "sites": [["Mn", "1a", 0, 0, 0], ["Ni", "1h", 0.5, 0.5, 0.5], ["Sb", "2m", 0.2175, 0, 0.3742], ["Sb", "2n", 0.3036, 0.5, 0.852]], "relaxed_in": "r²SCAN", "starting_structure": "a calculated one from the Open Quantum Materials Database"}, "values": {"neel_temperature_K": 300, "mean_field_temperature_K": 359, "curie_weiss_temperature_K": -18, "model_keeps_the_order": true, "magnon_bandwidth_meV": 88, "fastest_magnon_speed_km_per_s": 31, "slowest_magnon_speed_km_per_s": 22, "mean_spins_with_what_they_induce_μB": {"Mn": 3.06}, "chief_couplings": [{"pair": "Mn–Mn", "distance_Å": 3.82, "neighbours": 2, "spins": "parallel", "J_meV": 8.9}, {"pair": "Mn–Mn", "distance_Å": 6.53, "neighbours": 2, "spins": "opposed", "J_meV": -3.4}, {"pair": "Mn–Mn", "distance_Å": 6.66, "neighbours": 4, "spins": "opposed", "J_meV": -9.3}, {"pair": "Mn–Mn", "distance_Å": 7.56, "neighbours": 4, "spins": "opposed", "J_meV": -1.7}, {"pair": "Mn–Mn", "distance_Å": 8.49, "neighbours": 2, "spins": "parallel", "J_meV": -3.1}, {"pair": "Mn–Mn", "distance_Å": 8.52, "neighbours": 2, "spins": "parallel", "J_meV": 4.8}, {"pair": "Mn–Mn", "distance_Å": 9.31, "neighbours": 4, "spins": "parallel", "J_meV": 2.4}]}, "ground_state": {"method": "r²SCAN", "program": "dft", "energy_above_hull_meV_per_atom": 51, "magnetic_order": "antiferromagnetic"}, "notes_on_the_results": {"notes": ["In this calculation it is a metal. The moment on Sb2 (0.13 μB) counts as induced, and not as a spin. Induced moments are by Hirshfeld's partitioning.", "All of one atom's couplings add up to: Mn +92.8 meV. In such a sum each counts as positive where it favours this order. The model fades them out between 12 and 24 Å, and each sum is of the faded ones, though the chief couplings are given whole. In the model, parallel spins lie 49 meV per spin above this order, with the structure held.", "In the model this order is stable against every small turn, so no spiral, canting or other order lies lower.", "The magnons are from linear spin-wave theory without anisotropy. The higher magnons would be broadened by the electrons' spin flips.", "The response is on a k-mesh of 378 points, with a smearing of 0.1 eV.", "A metal's distant couplings converge slowly. In our test on 142 metals of up to 16 atoms, by the force theorem, a k-mesh 1.5 times as fine, with the couplings faded out by 36 Å, changed the mean-field temperature by a median 1%. It changed those stiffnesses and magnon speeds that we would give as values by a median 3%, and one in ten by over 14%, and it reversed the order's stability against small turns in 9 of the metals."]}, "run_times": {"this_property": ["r²SCAN single point (12 atoms, 60 k-points, spin-polarised, light settings): 12 s on 4 vCPUs (AMD EPYC).", "r²SCAN single point with exchange couplings (12 atoms, 378 k-points, spin-polarised): 12 min on 16 vCPUs (Intel Xeon).", "UppASD, classical Heisenberg Monte Carlo temperature scan with the model's ground state and spin waves (2 spins and 446 couplings per cell, supercells of some thousands of spins): 4.4 min on 2 vCPUs (AMD EPYC).", "Together these used 3.3 vCPU-hours."]}}